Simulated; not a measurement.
{"series": "on bare Ta(110): AlL₃ dissociates at its bond to L", "what_changes": "the ligand L", "about": "These values are gathered from the members' own records, and the series may have further members that aren't given here. A pair of members is compared in the methods that have both. The methods disagree on it if two put it in opposite orders, each by more than any stated margin, and it's otherwise too close to tell if one is within that margin. Signs are counted likewise. A percentage is null where the mean size is within the margin. Agreement between methods doesn't show that they're right.", "quantities": [{"quantity": "the largest rise on the whole way from the reactants to the products, any desorption included, in eV", "methods_and_checks": ["Plane-wave PAW DFT on slabs in the DFT code, with no zero-point terms. A learned potential proposed the structures, r²SCAN+rVV10 converged them, and any other method is a single point on those. This sort of step missed our check against measurements. Against 10 barriers from the gas to the dissociation of H₂, CH₄ and NH₃ on elemental metals, derived from experiments, r²SCAN+rVV10 was off by 0.34 eV on average (55% of their mean size), and too low in 9. Of 24 differences over 0.3 eV between those cases, r²SCAN+rVV10 had the right sign in 24, and was off by 0.26 eV (35%) on average. Most of the references are for a rigid face, where ours relaxes. That of H₂ on Ru is on the way in from the gas, where ours is a later saddle. No precursor was checked. RPBE has no dispersion term, so can put a state that dispersion binds, as it does a large adsorbed molecule, far too high. The methods' agreement is therefore also counted without it."], "members": [{"member": "Cl (monomer)", "note": "No saddle was found. Its own record lists a doubt.", "r²SCAN+rVV10": 0.0}, {"member": "Me (monomer)", "note": "Its own record lists a doubt. Its saddle is very loose, or another motion's.", "r²SCAN+rVV10": 0.08, "rev-vdW-DF2": 0.1, "RPBE": 0.16}]}, {"quantity": "the reaction energy, in eV", "methods_and_checks": ["Plane-wave PAW DFT on slabs in the DFT code, with no zero-point terms. A learned potential proposed the structures, r²SCAN+rVV10 converged them, and any other method is a single point on those. This sort of step missed our check against measurements. Against 10 barriers from the gas to the dissociation of H₂, CH₄ and NH₃ on elemental metals, derived from experiments, r²SCAN+rVV10 was off by 0.34 eV on average (55% of their mean size), and too low in 9. Of 24 differences over 0.3 eV between those cases, r²SCAN+rVV10 had the right sign in 24, and was off by 0.26 eV (35%) on average. Most of the references are for a rigid face, where ours relaxes. That of H₂ on Ru is on the way in from the gas, where ours is a later saddle. No precursor was checked. RPBE has no dispersion term, so can put a state that dispersion binds, as it does a large adsorbed molecule, far too high. The methods' agreement is therefore also counted without it."], "members": [{"member": "Cl (monomer)", "note": "Its own record lists a doubt.", "r²SCAN+rVV10": -3.68, "rev-vdW-DF2": -3.19, "RPBE": -2.24}, {"member": "Me (monomer)", "note": "Its own record lists a doubt.", "r²SCAN+rVV10": -2.94, "rev-vdW-DF2": -2.4, "RPBE": -1.38}], "agreement": {"margin": 0.03, "all methods but RPBE": {"on_each_member's_sign": {"agree": 2, "disagree": 0}, "on_each_pair's_order": {"agree": 1, "disagree": 0}}, "all methods": {"on_each_member's_sign": {"agree": 2, "disagree": 0}, "on_each_pair's_order": {"agree": 1, "disagree": 0}}, "rev-vdW-DF2 against r²SCAN+rVV10": {"on_each_member's_sign": {"agree": 2, "disagree": 0}, "on_each_pair's_order": {"agree": 1, "disagree": 0}, "mean_difference": 0.515, "mean_absolute_difference_as_percent_of_the_mean_size": 15.6, "mean_absolute_difference_in_changes_between_members_as_percent_of_their_mean_size": 6.8}, "RPBE against r²SCAN+rVV10": {"on_each_member's_sign": {"agree": 2, "disagree": 0}, "on_each_pair's_order": {"agree": 1, "disagree": 0}, "mean_difference": 1.5, "mean_absolute_difference_as_percent_of_the_mean_size": 45.3, "mean_absolute_difference_in_changes_between_members_as_percent_of_their_mean_size": 16.2}}}]}